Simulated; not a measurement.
{"formula": "K3YSb2Se6", "space_group": "C2/m", "property": "relaxed structure and formation energy", "method": {"name": "r²SCAN+rVV10", "program": "dft"}, "notes": ["A learned potential took the relaxation's first steps, and DFT finished it. No distortion of lower symmetry was looked for, except any that an order of spins or orbitals brings, so the crystal may be unstable against one.", "The values with spin–orbit coupling rest on a further run, with no atom moved. All the others leave it out.", "The hull is built from a list of measured and predicted phases of these elements, in the same method. Most of those were relaxed by a learned potential and then loosely by DFT, which in a few left the potential's cell as it was.", "In our tests the cohesive energies of 22 transition metals missed by 0.4 eV per atom on average, and a compound carries its elements' errors in proportion.", "A label such as K1 counts that element's sites, in the structure's order.", "The formation energy is relative to bcc K, hcp Y (ferromagnetic in r²SCAN+rVV10, unlike the real metal; the moments lower that metal by about 40 meV per Y atom), rhombohedral Sb and trigonal Se.", "Our list of phases has no other structure of this formula, so none was compared.", "The gap in r²SCAN+rVV10 is typically 20 to 30% too narrow, by our tests."], "values": {"formation_energy_eV_per_atom": -1.215, "energy_above_hull_meV_per_atom": 15, "cohesive_energy_eV_per_atom": 3.62, "band_gap_eV": 1.71, "gap_is_direct": false, "least_direct_gap_eV": 1.76, "density_g_per_cm3": 4.44, "volume_Å3_per_atom": 28.75, "magnetic_order": "none", "formation_energy_with_spin_orbit_eV_per_atom": -1.209, "band_gap_with_spin_orbit_eV": 1.64, "least_direct_gap_with_spin_orbit_eV": 1.7, "dimensions_of_bonding": 3, "is_polar": false, "nearest_neighbours_Å": {"Y–Se": 2.88, "Sb–Se": 2.89, "K–Se": 3.27}, "neighbours": {"K1": "6 Se (4 at 3.27 and 2 at 3.28 Å) [KSe₆ octahedron, angles 79 to 101°]", "K2": "6 Se (4 at 3.27 and 2 at 3.28 Å) [KSe₆ octahedron, angles 79 to 101°]", "Y": "6 Se at 2.88 Å [YSe₆ octahedron]", "Sb": "6 Se at 2.89 Å [SbSe₆ octahedron, angles 87 to 93°]", "Se1": "1 Y at 2.88 Å, 2 Sb at 2.89 Å and 3 K at 3.28 Å", "Se2": "1 Y at 2.88 Å, 2 Sb at 2.89 Å and 3 K at 3.27 Å"}, "lowest_mixture_of_other_formulas": [{"formula": "KSbSe2", "space_group": "P-1", "share_of_atoms": 0.667, "formation_energy_eV_per_atom": -0.814, "structure_is_from": "the Materials Project"}, {"formula": "KYSe2", "space_group": "R-3m", "share_of_atoms": 0.333, "formation_energy_eV_per_atom": -2.06, "structure_is_by_analogy": true}], "energy_above_that_mixture_meV_per_atom": 15}, "structure": {"cell": {"a": 7.261, "b": 12.578, "c": 7.935, "beta": 107.77}, "sites": [["K", "2a", 0, 0, 0], ["K", "4g", 0, 0.3316, 0], ["Y", "2d", 0, 0.5, 0.5], ["Sb", "4h", 0, 0.1666, 0.5], ["Se", "4i", 0.2379, 0, 0.7091], ["Se", "8j", 0.2355, 0.334, 0.7085]], "relaxed_in": "r²SCAN+rVV10", "before_relaxation": {"source": "a calculated one from the Alexandria database", "space_group": "C2/m", "cell": {"a": 7.349, "b": 12.729, "c": 8.065, "beta": 107.67}, "sites": [["K", "2a", 0, 0, 0], ["K", "4g", 0, 0.3313, 0], ["Y", "2d", 0, 0.5, 0.5], ["Sb", "4h", 0, 0.1664, 0.5], ["Se", "4i", 0.237, 0, 0.706], ["Se", "8j", 0.2342, 0.3342, 0.7053]]}}, "notes_on_the_results": {"notes": ["Through its 6 Se, Y shares edges with 6 Sb. Through its 6 Se, Sb shares edges with 3 Y and 3 Sb. That count leaves out K.", "No moments survive from a start with parallel spins.", "The band gap is indirect, from the zone-boundary point k = (0, 1, 0) to the zone-boundary point k = (0, 0, 0.5). The least direct gap lies at the zone-boundary point k = (0, 0, 0.5). Here k is in the reciprocal axes of the conventional cell."], "on_the_method": {"known_error": "On compounds with a large volume per atom in our tests, it missed measured formation enthalpies by 0.06 eV per atom and volumes by 1.7% on average. Its competing phases and elements may have used any of our builds. Put on one zero, their energies agreed within 0.13 meV per atom in nine of ten, but about one magnetic run in fifty ended in another state."}}, "run_times": {"relaxation_and_ground_state": ["The learned potential PET-MAD, first guess at the structure, which DFT may not use (12 atoms): 9 s on 4 vCPUs (AMD EPYC).", "r²SCAN+rVV10 single point, 2 runs (12 atoms): 13 s (3×3×3 k-mesh) and 25 s (24 k-points, spin-polarised) on 4 vCPUs (Intel Xeon).", "r²SCAN+rVV10 single point (12 atoms, 108 k-points): 10 s on 16 vCPUs (Intel Xeon).", "r²SCAN+rVV10 relaxation (12 atoms, 24 k-points, 5 steps): 11 s on 16 vCPUs (Intel Xeon).", "r²SCAN+rVV10 single point with band energies, 2 runs (12 atoms, 30 k-points): 12 s (bands at 32 k-points) and 14 s (bands at 68 k-points) on 16 vCPUs (Intel Xeon).", "r²SCAN+rVV10+SOC single point with band energies (12 atoms, 3×3×3 k-mesh, bands at 10 k-points): 6 s on 16 vCPUs (AMD EPYC).", "Together these used 17 vCPU-minutes."]}}